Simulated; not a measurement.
{"formula": "TlAgO(SeO4)", "space_group": "C2/c", "property": "relaxed structure and formation energy", "method": {"name": "r²SCAN", "program": "our DFT code", "known_error": "On oxides and halides in our tests, it missed measured formation enthalpies by 0.07 eV per atom and volumes by 1% on average. Its competing phases and elements may have used any of our builds. Put on one zero, their energies agreed within 0.13 meV per atom in nine of ten, but about one magnetic run in fifty ended in another state."}, "notes": ["A learned potential took the relaxation's first steps, and DFT finished it. No distortion of lower symmetry was looked for, except any that an order of spins or orbitals brings, so the crystal may be unstable against one.", "The values with spin–orbit coupling rest on a further run, with no atom moved. All the others leave it out. In our tests on six compounds, our DFT code and VASP differed by 0.01 eV per atom on average in the coupling's effect on the formation energy.", "The hull is built from a list of measured and predicted phases of these elements, in the same method. Most of those were relaxed by a learned potential and then loosely by DFT, which in a few left the potential's cell as it was.", "In our tests the cohesive energies of 22 transition metals missed by 0.4 eV per atom on average, and a compound carries its elements' errors in proportion.", "Without spin–orbit coupling, which lowers free atoms of Tl, Pb, Bi and Po, the cohesive energy is too high.", "A label such as O1 counts that element's sites, in the structure's order.", "The formation energy is relative to hcp Tl, fcc Ag, trigonal Se and O₂ molecules.", "Our list of phases has no other structure of this formula, so none was compared.", "r²SCAN puts Cu's and Ag's filled d levels too high, so such a compound's gap is typically 0.8 to 1.5 eV too narrow, and can close."], "structure": {"cell": {"a": 7.431, "b": 9.561, "c": 7.214, "beta": 113}, "sites": [["Tl", "4a", 0, 0, 0], ["Ag", "4e", 0, 0.3334, 0.25], ["Se", "4e", 0, 0.6666, 0.25], ["O", "4e", 0, 0.0976, 0.25], ["O", "8f", 0.1114, 0.2338, 0.6401], ["O", "8f", 0.157, 0.4373, 0.9206]], "relaxed_in": "r²SCAN", "before_relaxation": {"source": "a calculated one from the Alexandria database", "space_group": "C2/c", "cell": {"a": 7.753, "b": 9.67, "c": 7.376, "beta": 113.85}, "sites": [["Tl", "4a", 0, 0, 0], ["Ag", "4e", 0, 0.3295, 0.25], ["Se", "4e", 0, 0.6618, 0.25], ["O", "4e", 0, 0.0968, 0.25], ["O", "8f", 0.0987, 0.2383, 0.6307], ["O", "8f", 0.161, 0.444, 0.9138]]}}, "values": {"formation_energy_eV_per_atom": -0.642, "energy_above_hull_meV_per_atom": 9, "cohesive_energy_eV_per_atom": 3.35, "band_gap_eV": 0.81, "gap_is_direct": false, "least_direct_gap_eV": 0.89, "density_g_per_cm3": 6.63, "volume_Å3_per_atom": 14.74, "magnetic_order": "none", "formation_energy_with_spin_orbit_eV_per_atom": -0.627, "band_gap_with_spin_orbit_eV": 0.76, "least_direct_gap_with_spin_orbit_eV": 0.82, "dimensions_of_bonding": 3, "is_polar": false, "nearest_neighbours_Å": {"Se–O": 1.65, "Tl–O": 2.03, "Ag–O": 2.25}, "neighbours": {"Tl": "6 O (2 at 2.03 and 4 at 2.46 Å, the nearest two 180° apart)", "Ag": "7 O (1 at 2.25 and 6 at 2.56 to 2.77 Å) [2 more O at 3.19 Å]", "Se": "4 O (2 at 1.65 and 2 at 1.66 Å) [SeO₄ tetrahedron]", "O1": "2 Tl at 2.03 Å (125° apart) and 1 Ag at 2.25 Å", "O2": "1 Se at 1.65 Å, 1 Tl at 2.46 Å (Se–O–Tl 125°) and 2 Ag at 2.75 and 2.77 Å", "O3": "1 Se at 1.66 Å, 1 Tl at 2.46 Å and 1 Ag at 2.56 Å"}, "shortest_distances_of_other_pairs_Å": {"Tl–Tl": 3.61, "Tl–Ag": 3.66}, "lowest_mixture_of_other_formulas": [{"formula": "Ag2SeO4", "space_group": "Fddd", "share_of_atoms": 0.438, "formation_energy_eV_per_atom": -0.54, "structure_is_from": "the Materials Project"}, {"formula": "TlSeO4", "space_group": "R-3", "share_of_atoms": 0.375, "formation_energy_eV_per_atom": -0.776, "structure_is_by_analogy": true}, {"formula": "Tl2O3", "space_group": "Ia-3", "share_of_atoms": 0.156, "formation_energy_eV_per_atom": -0.783, "structure_is_from": "the Materials Project"}, {"formula": "O2", "space_group": "C2/m", "share_of_atoms": 0.031, "formation_energy_eV_per_atom": -0.028, "structure_is_from": "the Materials Project"}], "energy_above_that_mixture_meV_per_atom": 9}, "notes_on_the_results": {"notes": ["Through its 6 O, Tl shares edges with 4 Ag, and corners with 2 Tl (Tl–O–Tl 125°) and 4 Se. Through its 7 O, Ag shares edges with 4 Tl, 2 Ag and 1 Se, and corners with 4 Se. Through its 4 O, Se shares an edge with 1 Ag, and corners with 4 Tl and 4 Ag.", "No lower state came from starting with parallel or opposed spins.", "The band gap is indirect, from a point near k = (0, 1, 0.2) to Γ. The least direct gap lies at Γ. Here k is in the reciprocal axes of the conventional cell."]}, "run_times": {"relaxation_and_ground_state": ["The learned potential PET-MAD, first guess at the structure, which DFT may not use (16 atoms): 22 s on 4 vCPUs (AMD EPYC).", "Our DFT code, r²SCAN single point, 4 runs (16 atoms): from 5 s (48 k-points, light settings) to 24 s (45 k-points, spin-polarised) on 4 vCPUs, summing to 56 s.", "Our DFT code, r²SCAN single point, 2 runs (16 atoms): 6 s (180 k-points) and 11 s (192 k-points) on 16 vCPUs (Intel Xeon).", "Our DFT code, r²SCAN relaxation (16 atoms, 84 k-points, 6 steps): 15 s on 16 vCPUs (Intel Xeon).", "Our DFT code, r²SCAN single point with band energies (16 atoms, 100 k-points, bands at 178 k-points): 23 s on 16 vCPUs (Intel Xeon).", "Our DFT code, r²SCAN single point with band energies (16 atoms, 100 k-points, bands at 16 k-points): 12 s on 4 vCPUs (AMD EPYC).", "Our DFT code, r²SCAN+SOC single point with band energies (16 atoms, 48 k-points, bands at 13 k-points): 15 s on 16 vCPUs (Intel Xeon).", "Together these used 25 vCPU-minutes."]}}